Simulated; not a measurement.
{"series": "O going under tetragonal MoSi₂(110)", "what_changes": "the coverage", "about": "These values are gathered from the members' own records, and the series may have further members that aren't given here. A pair of members is compared in the methods that have both. The methods disagree on it if two put it in opposite orders, each by more than any stated margin, and it's otherwise too close to tell if one is within that margin. Signs are counted likewise. A percentage is null where the mean size is within the margin. Agreement between methods doesn't show that they're right.", "quantities": [{"quantity": "the shallow state's energy over that on the face, in eV", "methods_and_checks": ["Plane-wave PAW DFT in VASP 6.6.1, with its usual datasets at 450 eV. rev-vdW-DF2 made the structures, from the proposals of the learned potential PET-MAD. RPBE, BEEF-vdW and r²SCAN+rVV10 are single points on those, with all lengths scaled to each one's own lattice. The face is an ideal one, in a small cell with no other defect, and energies are electronic unless they say otherwise. The shallow zone is the first 2 to 3 Å under the face, and the deep one the next as many. The values are for one atom going under, while any others stay on the face. Our check against measurements, mostly quoted ones, had only lone atoms in pure metals, with no halogen and only two on a lattice site. It added the interstitials' zero-point energies. For the deepest H's energy against the enthalpy of solution in the bulk, in 14 cases (H), rev-vdW-DF2 was off by a mean 0.11 eV (24% of their mean size), and by 21% in the changes between them, which met our mark. The first figure is 42% in RPBE, 52% in BEEF-vdW and 23% in r²SCAN+rVV10. For the face's state against the deepest, beside the enthalpy of segregation, in 15 cases (C, S, Si and H), rev-vdW-DF2 was off by a mean 0.29 eV (23% of their mean size), and by 56% in the changes between them, which missed our mark. The first figure is 25% in RPBE, 25% in BEEF-vdW and 30% in r²SCAN+rVV10. Those on a lattice site were off by 0.70 eV (50%) and 0.75 eV (79%), against measurements that we had marked beforehand as weak. For the barriers against measured ones, most of which are of diffusion in the bulk and were set beside the inner hop's, in 15 cases (C, H, N and O), rev-vdW-DF2 was off by a mean 0.24 eV (18% of their mean size), and by 34% in the changes between them, which missed our mark. The first figure is 17% in RPBE, 19% in BEEF-vdW and 19% in r²SCAN+rVV10."], "members": [{"member": "1.9 on each nm²", "note": "The shallow state has one of the film's atoms 1.4 Å off its site, so its energy includes that rearrangement.", "rev-vdW-DF2": 2.15, "RPBE": 2.45, "BEEF-vdW": 2.34, "r²SCAN+rVV10": 2.46}, {"member": "5.6 on each nm²", "note": "The shallow state isn't the lowest that was found. A structure with a further guest on another site lies 0.08 eV lower, in rev-vdW-DF2 on the structures' mesh, and such structures weren't sought for themselves. The top before the shallow state has a minimum on its inner side that lies 0.08 eV under that side's state, so the barrier from there is that much higher.", "rev-vdW-DF2": 1.59, "RPBE": 1.91, "BEEF-vdW": 1.77, "r²SCAN+rVV10": 1.83}, {"member": "9.3 on each nm²", "note": "The shallow state isn't the lowest that was found. A structure with one of the film's atoms moved by over 1.5 Å lies 0.63 eV lower, in rev-vdW-DF2 on the structures' mesh, and such structures weren't sought for themselves. The top before the shallow state has a whole plane of the film shifted sideways by 0.3 Å, so its energy may depend on the slab's size. ", "rev-vdW-DF2": 0.81, "RPBE": 0.99, "BEEF-vdW": 0.74, "r²SCAN+rVV10": 0.78}], "agreement": {"margin": 0.05, "all methods": {"on_each_member's_sign": {"agree": 3, "disagree": 0}, "on_each_pair's_order": {"agree": 3, "disagree": 0}}, "RPBE against rev-vdW-DF2": {"on_each_member's_sign": {"agree": 3, "disagree": 0}, "on_each_pair's_order": {"agree": 3, "disagree": 0}, "mean_difference": 0.267, "mean_absolute_difference_as_percent_of_the_mean_size": 17.6, "mean_absolute_difference_in_changes_between_members_as_percent_of_their_mean_size": 10.4}, "BEEF-vdW against rev-vdW-DF2": {"on_each_member's_sign": {"agree": 3, "disagree": 0}, "on_each_pair's_order": {"agree": 3, "disagree": 0}, "mean_difference": 0.1, "mean_absolute_difference_as_percent_of_the_mean_size": 9.7, "mean_absolute_difference_in_changes_between_members_as_percent_of_their_mean_size": 19.4}, "r²SCAN+rVV10 against rev-vdW-DF2": {"on_each_member's_sign": {"agree": 3, "disagree": 0}, "on_each_pair's_order": {"agree": 3, "disagree": 0}, "mean_difference": 0.173, "mean_absolute_difference_as_percent_of_the_mean_size": 12.7, "mean_absolute_difference_in_changes_between_members_as_percent_of_their_mean_size": 25.4}}}, {"quantity": "the deep state's energy over that on the face, in eV", "methods_and_checks": ["Plane-wave PAW DFT in VASP 6.6.1, with its usual datasets at 450 eV. rev-vdW-DF2 made the structures, from the proposals of the learned potential PET-MAD. RPBE, BEEF-vdW and r²SCAN+rVV10 are single points on those, with all lengths scaled to each one's own lattice. The face is an ideal one, in a small cell with no other defect, and energies are electronic unless they say otherwise. The shallow zone is the first 2 to 3 Å under the face, and the deep one the next as many. The values are for one atom going under, while any others stay on the face. Our check against measurements, mostly quoted ones, had only lone atoms in pure metals, with no halogen and only two on a lattice site. It added the interstitials' zero-point energies. For the deepest H's energy against the enthalpy of solution in the bulk, in 14 cases (H), rev-vdW-DF2 was off by a mean 0.11 eV (24% of their mean size), and by 21% in the changes between them, which met our mark. The first figure is 42% in RPBE, 52% in BEEF-vdW and 23% in r²SCAN+rVV10. For the face's state against the deepest, beside the enthalpy of segregation, in 15 cases (C, S, Si and H), rev-vdW-DF2 was off by a mean 0.29 eV (23% of their mean size), and by 56% in the changes between them, which missed our mark. The first figure is 25% in RPBE, 25% in BEEF-vdW and 30% in r²SCAN+rVV10. Those on a lattice site were off by 0.70 eV (50%) and 0.75 eV (79%), against measurements that we had marked beforehand as weak. For the barriers against measured ones, most of which are of diffusion in the bulk and were set beside the inner hop's, in 15 cases (C, H, N and O), rev-vdW-DF2 was off by a mean 0.24 eV (18% of their mean size), and by 34% in the changes between them, which missed our mark. The first figure is 17% in RPBE, 19% in BEEF-vdW and 19% in r²SCAN+rVV10."], "members": [{"member": "1.9 on each nm²", "note": "The shallow state has one of the film's atoms 1.4 Å off its site, so its energy includes that rearrangement.", "rev-vdW-DF2": 3.78, "RPBE": 4.08, "BEEF-vdW": 4.12, "r²SCAN+rVV10": 4.17}, {"member": "5.6 on each nm²", "note": "The shallow state isn't the lowest that was found. A structure with a further guest on another site lies 0.08 eV lower, in rev-vdW-DF2 on the structures' mesh, and such structures weren't sought for themselves. The top before the shallow state has a minimum on its inner side that lies 0.08 eV under that side's state, so the barrier from there is that much higher.", "rev-vdW-DF2": 3.6, "RPBE": 3.86, "BEEF-vdW": 3.88, "r²SCAN+rVV10": 4.06}, {"member": "9.3 on each nm²", "note": "The shallow state isn't the lowest that was found. A structure with one of the film's atoms moved by over 1.5 Å lies 0.63 eV lower, in rev-vdW-DF2 on the structures' mesh, and such structures weren't sought for themselves. The top before the shallow state has a whole plane of the film shifted sideways by 0.3 Å, so its energy may depend on the slab's size. ", "rev-vdW-DF2": 3.09, "RPBE": 3.2, "BEEF-vdW": 3.13, "r²SCAN+rVV10": 3.28}], "agreement": {"margin": 0.05, "all methods": {"on_each_member's_sign": {"agree": 3, "disagree": 0}, "on_each_pair's_order": {"agree": 3, "disagree": 0}}, "RPBE against rev-vdW-DF2": {"on_each_member's_sign": {"agree": 3, "disagree": 0}, "on_each_pair's_order": {"agree": 3, "disagree": 0}, "mean_difference": 0.223, "mean_absolute_difference_as_percent_of_the_mean_size": 6.4, "mean_absolute_difference_in_changes_between_members_as_percent_of_their_mean_size": 27.5}, "BEEF-vdW against rev-vdW-DF2": {"on_each_member's_sign": {"agree": 3, "disagree": 0}, "on_each_pair's_order": {"agree": 3, "disagree": 0}, "mean_difference": 0.22, "mean_absolute_difference_as_percent_of_the_mean_size": 6.3, "mean_absolute_difference_in_changes_between_members_as_percent_of_their_mean_size": 43.5}, "r²SCAN+rVV10 against rev-vdW-DF2": {"on_each_member's_sign": {"agree": 3, "disagree": 0}, "on_each_pair's_order": {"agree": 3, "disagree": 0}, "mean_difference": 0.347, "mean_absolute_difference_as_percent_of_the_mean_size": 9.9, "mean_absolute_difference_in_changes_between_members_as_percent_of_their_mean_size": 39.1}}}, {"quantity": "the barrier from the face to the shallow state, in eV", "methods_and_checks": ["Plane-wave PAW DFT in VASP 6.6.1, with its usual datasets at 450 eV. rev-vdW-DF2 made the structures, from the proposals of the learned potential PET-MAD. RPBE, BEEF-vdW and r²SCAN+rVV10 are single points on those, with all lengths scaled to each one's own lattice. The face is an ideal one, in a small cell with no other defect, and energies are electronic unless they say otherwise. The shallow zone is the first 2 to 3 Å under the face, and the deep one the next as many. The values are for one atom going under, while any others stay on the face. Our check against measurements, mostly quoted ones, had only lone atoms in pure metals, with no halogen and only two on a lattice site. It added the interstitials' zero-point energies. For the deepest H's energy against the enthalpy of solution in the bulk, in 14 cases (H), rev-vdW-DF2 was off by a mean 0.11 eV (24% of their mean size), and by 21% in the changes between them, which met our mark. The first figure is 42% in RPBE, 52% in BEEF-vdW and 23% in r²SCAN+rVV10. For the face's state against the deepest, beside the enthalpy of segregation, in 15 cases (C, S, Si and H), rev-vdW-DF2 was off by a mean 0.29 eV (23% of their mean size), and by 56% in the changes between them, which missed our mark. The first figure is 25% in RPBE, 25% in BEEF-vdW and 30% in r²SCAN+rVV10. Those on a lattice site were off by 0.70 eV (50%) and 0.75 eV (79%), against measurements that we had marked beforehand as weak. For the barriers against measured ones, most of which are of diffusion in the bulk and were set beside the inner hop's, in 15 cases (C, H, N and O), rev-vdW-DF2 was off by a mean 0.24 eV (18% of their mean size), and by 34% in the changes between them, which missed our mark. The first figure is 17% in RPBE, 19% in BEEF-vdW and 19% in r²SCAN+rVV10."], "members": [{"member": "1.9 on each nm²", "note": "The shallow state has one of the film's atoms 1.4 Å off its site, so its energy includes that rearrangement.", "rev-vdW-DF2": 2.15, "RPBE": 2.45, "BEEF-vdW": 2.34, "r²SCAN+rVV10": 2.46}, {"member": "5.6 on each nm²", "note": "The shallow state isn't the lowest that was found. A structure with a further guest on another site lies 0.08 eV lower, in rev-vdW-DF2 on the structures' mesh, and such structures weren't sought for themselves. The top before the shallow state has a minimum on its inner side that lies 0.08 eV under that side's state, so the barrier from there is that much higher.", "rev-vdW-DF2": 1.95, "RPBE": 2.09, "BEEF-vdW": 1.95, "r²SCAN+rVV10": 2.12}, {"member": "9.3 on each nm²", "note": "The shallow state isn't the lowest that was found. A structure with one of the film's atoms moved by over 1.5 Å lies 0.63 eV lower, in rev-vdW-DF2 on the structures' mesh, and such structures weren't sought for themselves. The top before the shallow state has a whole plane of the film shifted sideways by 0.3 Å, so its energy may depend on the slab's size. ", "rev-vdW-DF2": 1.23, "RPBE": 0.99, "BEEF-vdW": 0.88, "r²SCAN+rVV10": 1.13}], "agreement": {"margin": 0.05, "all methods": {"on_each_member's_sign": {"agree": 3, "disagree": 0}, "on_each_pair's_order": {"agree": 3, "disagree": 0}}, "RPBE against rev-vdW-DF2": {"on_each_member's_sign": {"agree": 3, "disagree": 0}, "on_each_pair's_order": {"agree": 3, "disagree": 0}, "mean_difference": 0.0667, "mean_absolute_difference_as_percent_of_the_mean_size": 12.8, "mean_absolute_difference_in_changes_between_members_as_percent_of_their_mean_size": 58.7}, "BEEF-vdW against rev-vdW-DF2": {"on_each_member's_sign": {"agree": 3, "disagree": 0}, "on_each_pair's_order": {"agree": 3, "disagree": 0}, "mean_difference": -0.0533, "mean_absolute_difference_as_percent_of_the_mean_size": 10.1, "mean_absolute_difference_in_changes_between_members_as_percent_of_their_mean_size": 58.7}, "r²SCAN+rVV10 against rev-vdW-DF2": {"on_each_member's_sign": {"agree": 3, "disagree": 0}, "on_each_pair's_order": {"agree": 3, "disagree": 0}, "mean_difference": 0.127, "mean_absolute_difference_as_percent_of_the_mean_size": 10.9, "mean_absolute_difference_in_changes_between_members_as_percent_of_their_mean_size": 44.6}}}, {"quantity": "the barrier from the shallow state to the deep state, in eV", "methods_and_checks": ["Plane-wave PAW DFT in VASP 6.6.1, with its usual datasets at 450 eV. rev-vdW-DF2 made the structures, from the proposals of the learned potential PET-MAD. RPBE, BEEF-vdW and r²SCAN+rVV10 are single points on those, with all lengths scaled to each one's own lattice. The face is an ideal one, in a small cell with no other defect, and energies are electronic unless they say otherwise. The shallow zone is the first 2 to 3 Å under the face, and the deep one the next as many. The values are for one atom going under, while any others stay on the face. Our check against measurements, mostly quoted ones, had only lone atoms in pure metals, with no halogen and only two on a lattice site. It added the interstitials' zero-point energies. For the deepest H's energy against the enthalpy of solution in the bulk, in 14 cases (H), rev-vdW-DF2 was off by a mean 0.11 eV (24% of their mean size), and by 21% in the changes between them, which met our mark. The first figure is 42% in RPBE, 52% in BEEF-vdW and 23% in r²SCAN+rVV10. For the face's state against the deepest, beside the enthalpy of segregation, in 15 cases (C, S, Si and H), rev-vdW-DF2 was off by a mean 0.29 eV (23% of their mean size), and by 56% in the changes between them, which missed our mark. The first figure is 25% in RPBE, 25% in BEEF-vdW and 30% in r²SCAN+rVV10. Those on a lattice site were off by 0.70 eV (50%) and 0.75 eV (79%), against measurements that we had marked beforehand as weak. For the barriers against measured ones, most of which are of diffusion in the bulk and were set beside the inner hop's, in 15 cases (C, H, N and O), rev-vdW-DF2 was off by a mean 0.24 eV (18% of their mean size), and by 34% in the changes between them, which missed our mark. The first figure is 17% in RPBE, 19% in BEEF-vdW and 19% in r²SCAN+rVV10."], "members": [{"member": "1.9 on each nm²", "note": "The shallow state has one of the film's atoms 1.4 Å off its site, so its energy includes that rearrangement.", "rev-vdW-DF2": 2.45, "RPBE": 2.41, "BEEF-vdW": 2.58, "r²SCAN+rVV10": 2.57}, {"member": "5.6 on each nm²", "note": "The shallow state isn't the lowest that was found. A structure with a further guest on another site lies 0.08 eV lower, in rev-vdW-DF2 on the structures' mesh, and such structures weren't sought for themselves. The top before the shallow state has a minimum on its inner side that lies 0.08 eV under that side's state, so the barrier from there is that much higher.", "rev-vdW-DF2": 2.82, "RPBE": 2.74, "BEEF-vdW": 2.9, "r²SCAN+rVV10": 3.05}], "agreement": {"margin": 0.05, "all methods": {"on_each_member's_sign": {"agree": 2, "disagree": 0}, "on_each_pair's_order": {"agree": 1, "disagree": 0}}, "RPBE against rev-vdW-DF2": {"on_each_member's_sign": {"agree": 2, "disagree": 0}, "on_each_pair's_order": {"agree": 1, "disagree": 0}, "mean_difference": -0.06, "mean_absolute_difference_as_percent_of_the_mean_size": 2.3, "mean_absolute_difference_in_changes_between_members_as_percent_of_their_mean_size": 10.8}, "BEEF-vdW against rev-vdW-DF2": {"on_each_member's_sign": {"agree": 2, "disagree": 0}, "on_each_pair's_order": {"agree": 1, "disagree": 0}, "mean_difference": 0.105, "mean_absolute_difference_as_percent_of_the_mean_size": 4.0, "mean_absolute_difference_in_changes_between_members_as_percent_of_their_mean_size": 13.5}, "r²SCAN+rVV10 against rev-vdW-DF2": {"on_each_member's_sign": {"agree": 2, "disagree": 0}, "on_each_pair's_order": {"agree": 1, "disagree": 0}, "mean_difference": 0.175, "mean_absolute_difference_as_percent_of_the_mean_size": 6.6, "mean_absolute_difference_in_changes_between_members_as_percent_of_their_mean_size": 29.7}}}]}